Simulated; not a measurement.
{"formula": "VCrAlC", "space_group": "R3m", "property": "electric field gradients and quadrupole couplings", "method": {"name": "r²SCAN", "program": "dft", "known_error": "In our tests on 74 crystals, none a known magnet or with a U, 83 quadrupole couplings lay typically 10% from the measured ones, but small ones can be far off, and in four salts with nearly degenerate d orbitals Fe's Mössbauer splittings were mostly 1.6 to 3 times too large."}, "notes": ["The gradients are for atoms at rest. Vzz is the tensor's principal value of largest size. A coupling is the size of eQVzz/h, for the isotope's tabulated quadrupole moment Q (Stone, IAEA, INDC(NDS)-0833, 2021).", "The gradients are those of the magnetic state, whose order, uneven filling of the orbitals or slight distortion can give a site a gradient or an asymmetry that the structure's symmetry forbids. Where it makes a site's atoms differ, the largest is given. An NQR line leaves out the hyperfine field of that order, which would split it.", "The remaining notes are on the crystal's structure and ground state.", "r²SCAN puts the magnetic metals Cr, Fe and Co too low in energy beside many of their compounds, so one that has been made can seem unstable, most of all where that element is among its competing phases.", "r²SCAN can give a metal moments that are too large, or that the real one lacks, and can choose the wrong order."], "caution": "Some of these results are doubtful; see the notes after them.", "structure": {"cell": {"a": 2.872, "c": 19.549}, "sites": [["V", "3a", 0, 0, 0], ["Cr", "3a", 0, 0, 0.2202], ["Al", "3a", 0, 0, 0.444], ["C", "3a", 0, 0, 0.6091]], "relaxed_in": "r²SCAN", "starting_structure": "a calculated one from the Alexandria database"}, "values": {"sites": {"V": {"Vzz_1e21_V_per_m2": 1.07, "asymmetry": 0.91, "isotope": "51V", "quadrupole_coupling_size_MHz": 1.34, "highest_NQR_line_MHz": 0.262}, "Cr": {"Vzz_1e21_V_per_m2": -0.87, "asymmetry": 0.86, "isotope": "53Cr", "quadrupole_coupling_size_MHz": 3.14, "highest_NQR_line_MHz": 1.75}, "Al": {"Vzz_1e21_V_per_m2": -3.05, "asymmetry": 0.06, "Vzz_axis": "along c", "isotope": "27Al", "quadrupole_coupling_size_MHz": 10.8, "highest_NQR_line_MHz": 3.24}, "C": {"Vzz_1e21_V_per_m2": 0.4, "asymmetry": 0.59}}}, "ground_state": {"method": "r²SCAN", "program": "dft", "energy_above_hull_meV_per_atom": 91, "magnetic_order": "antiferromagnetic"}, "notes_on_the_results": {"notes": ["Among the atoms of Al, Vzz lies along 2 different directions.", "By Löwdin's projections, Al's p orbital along the axis of Vzz holds 0.95 electrons, and the two across it 0.70 each on average. These counts move charge from anions to cations, so they compare only between sites with like neighbours, and to about 0.03 electron. In our tests such counts followed large changes of a gradient, but not always those of about 10%.", "At V, Cr and C, a coarser mesh of k-points may change the gradient by up to a quarter, or by 0.04 × 10²¹ V/m² where it is small.", "Where the asymmetry is near 1, Vzz's sign and axis say little.", "The remaining notes are on the crystal's structure and ground state.", "Another structure of this formula, one from the Materials Project in space group P-3m1, lies 16 meV per atom below the crystal.", "A non-collinear magnetic order, of which none was calculated, is likely to be lower.", "In its magnetic order, a distortion strains the crystal by up to 0.2% and shifts atoms by up to 0.01 Å, which is averaged out in the structure that is given."]}, "run_times": {"this_property": ["r²SCAN single point with electric field gradients, 2 runs (16 atoms, spin-polarised): 2.0 min (480 k-points) and 4.8 min (1,008 k-points) on 16 vCPUs (Intel Xeon).", "r²SCAN single point (16 atoms, 1,568 k-points, spin-polarised): 7.4 min on 16 vCPUs (Intel Xeon).", "Together these used 3.8 vCPU-hours."]}}